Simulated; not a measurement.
{"formula": "Sr2NiBiN", "space_group": "P4/mmm", "property": "orbital make-up of the electronic states", "method": {"name": "r²SCAN, with Löwdin's projections of the states", "program": "our DFT code", "known_error": "In our tests on 61 crystals, our DFT code and VASP agreed within 0.05 eV on a centre and 1 point on a share nine times in ten, but another choice of orbitals often changes a share by 10 to 60% of itself, and typically moves a centre by 0.1 eV, or by 0.3 for an early metal's d and 0.7 for a metal's p."}, "notes": ["Our DFT code projects the states on free atoms' orbitals, made orthogonal by Löwdin's method, and our own script averages over energy, so counts and shares are approximate.", "A shell's centre is the mean energy of the middle 80% of its filled states, over all its element's atoms, and its marks are the means around their 10% and 90% points. Its count includes its share of the bonds, so a formally empty shell has one too.", "What a shell has below the lowest energy that is counted, as in the 2s bands of N, O and F, is left out, so its count can be short.", "Energies are from the Fermi level, and states are counted down to −12 eV, or −17 for Bi 6s. A shell may have gaps between its marks, so its centre is a mean and needn't be a level. Weight in a distant band can pull a mark far out, and the centre too.", "Densities of states are of both spins, and are converged to about 5%, except beside narrow peaks and in dips. Those at the Fermi level are averaged over about 0.1 eV, so beside a steep edge they take in its tail.", "The rest of the states lies in shells that aren't named, such as most elements' outer s, or in no orbital, as between the atoms. Most metals' empty p shells aren't projected on, so their neighbours' counts and shares take in part of that weight.", "The empty d shell of Sr is projected on for the shares, and not for the counts.", "The d shell of Sr is wide enough to take in part of the neighbours' states, so its weight at the Fermi level can be too high.", "These states are calculated without spin–orbit coupling, which would split Bi 6p."], "values": {"filled_shells": {"Ni 3d": {"electrons_per_atom": 8.7, "centre_eV": -2.07, "lower_mark_eV": -4.4, "upper_mark_eV": -1.0}, "Bi 6s": {"electrons_per_atom": 1.8, "centre_eV": -10.49, "lower_mark_eV": -11.1, "upper_mark_eV": -9.0}, "Bi 6p": {"electrons_per_atom": 4.4, "centre_eV": -1.96, "lower_mark_eV": -3.3, "upper_mark_eV": -0.7}, "N 2p": {"electrons_per_atom": 4.5, "centre_eV": -3.81, "lower_mark_eV": -5.8, "upper_mark_eV": -1.1}}, "states_at_the_fermi_level_per_eV_per_atom": 0.32, "mean_states_per_eV_per_atom_in_ranges_from_the_fermi_level": {"−1.5 to 0 eV": 0.63, "−0.3 to 0 eV": 0.35, "0 to 0.3 eV": 0.37, "0 to 1.5 eV": 0.28}, "shares_at_the_fermi_level_percent": {"Ni 3d": 40, "N 2p": 24, "Bi 6p": 18, "Sr 4d": 13, "Bi 6s": 1, "the rest": 4}, "states_at_the_fermi_level_per_eV_per_atom_of_its_element": {"Sr 4d": 0.1, "Ni 3d": 0.65, "Bi 6s": 0.011, "Bi 6p": 0.29, "N 2p": 0.39}}, "structure": {"cell": {"a": 5.752, "c": 3.551}, "sites": [["Sr", "2e", 0, 0.5, 0.5], ["Ni", "1a", 0, 0, 0], ["Bi", "1c", 0.5, 0.5, 0], ["N", "1b", 0, 0, 0.5]], "relaxed_in": "r²SCAN", "starting_structure": "a calculated one from the Alexandria database"}, "ground_state": {"method": "r²SCAN", "program": "our DFT code", "energy_above_hull_meV_per_atom": 78, "magnetic_order": "none"}, "notes_on_the_results": {"notes": ["Within 1.5 eV of the Fermi level the density of states, per eV and atom and averaged over about 0.1 eV, is highest (1.23) at the lower end of that range. Within 1.5 eV of the Fermi level it is lowest (0.11) at +0.80 eV."]}, "run_times": {"this_property": ["Our DFT code, r²SCAN single point with density of states, 2 runs (5 atoms, 360 k-points, 2,736-point k-mesh for the density of states): 38 to 40 s each on 4 vCPUs (Intel Xeon).", "Of these, the runs added for the analysis of the shells (methods run: r²SCAN) used 2.7 vCPU-minutes.", "Of these, the runs added for the analysis of the Fermi level (methods run: r²SCAN) used 2.5 vCPU-minutes.", "A calculation may also rest on runs that weren't added for it."]}}